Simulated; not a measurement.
{"formula": "Fe2Rh9Zn", "space_group": "P4/mmm", "property": "orbital make-up of the electronic states", "method": {"name": "r²SCAN, with Löwdin's projections of the states", "program": "our DFT code", "known_error": "In our tests on 61 crystals, our DFT code and VASP agreed within 0.05 eV on a centre and 1 point on a share nine times in ten, but another choice of orbitals often changes a share by 10 to 60% of itself, and typically moves a centre by 0.1 eV, or by 0.3 for an early metal's d and 0.7 for a metal's p."}, "notes": ["Our DFT code projects the states on free atoms' orbitals, made orthogonal by Löwdin's method, and our own script averages over energy, so counts and shares are approximate.", "A shell's centre is the mean energy of the middle 80% of its filled states, over all its element's atoms, and its marks are the means around their 10% and 90% points. Its count includes its share of the bonds, so a formally empty shell has one too.", "In our tests against measurement (in arXiv:1505.05245 and arXiv:2007.11150), r²SCAN put the d states of Zn and Cd 1.6 to 3.2 eV too high.", "Energies are from the Fermi level, and states are counted down to −12 eV, or −17 for Zn 3d. A shell may have gaps between its marks, so its centre is a mean and needn't be a level. Weight in a distant band can pull a mark far out, and the centre too.", "Densities of states are of both spins, and are converged to about 5%, except beside narrow peaks and in dips. Those at the Fermi level are averaged over about 0.1 eV, so beside a steep edge they take in its tail.", "The rest of the states lies in shells that aren't named, such as most elements' outer s, or in no orbital, as between the atoms. Most metals' empty p shells aren't projected on, so their neighbours' counts and shares take in part of that weight.", "The remaining notes are on the crystal's structure and ground state.", "r²SCAN puts the magnetic metals Cr, Fe and Co too low in energy beside many of their compounds, so one that has been made can seem unstable, most of all where that element is among its competing phases.", "r²SCAN can give a metal moments that are too large, or that the real one lacks, and can choose the wrong order."], "values": {"filled_shells": {"Fe 3d": {"electrons_per_atom": 6.4, "centre_eV": -3.66, "lower_mark_eV": -5.4, "upper_mark_eV": -1.1}, "Rh 4d": {"electrons_per_atom": 8.3, "centre_eV": -2.77, "lower_mark_eV": -5.2, "upper_mark_eV": -0.6}, "Zn 3d": {"electrons_per_atom": 10.0, "centre_eV": -7.1, "lower_mark_eV": -7.2, "upper_mark_eV": -6.2}}, "states_at_the_fermi_level_per_eV_per_atom": 0.88, "mean_states_per_eV_per_atom_in_ranges_from_the_fermi_level": {"−1.5 to 0 eV": 1.4, "−0.3 to 0 eV": 1.1, "0 to 0.3 eV": 0.78, "0 to 1.5 eV": 0.97}, "shares_at_the_fermi_level_percent": {"Rh 4d": 79, "Fe 3d": 9, "the rest": 13}, "states_at_the_fermi_level_per_eV_per_atom_of_its_element": {"Fe 3d": 0.45, "Rh 4d": 0.92, "Zn 3d": 0.028}}, "structure": {"cell": {"a": 3.781, "c": 11.356}, "sites": [["Fe", "2g", 0, 0, 0.3317], ["Rh", "1c", 0.5, 0.5, 0], ["Rh", "2e", 0, 0.5, 0.5], ["Rh", "2h", 0.5, 0.5, 0.3355], ["Rh", "4i", 0, 0.5, 0.1694], ["Zn", "1a", 0, 0, 0]], "relaxed_in": "r²SCAN", "starting_structure": "a calculated one from the Alexandria database"}, "ground_state": {"method": "r²SCAN", "program": "our DFT code", "energy_above_hull_meV_per_atom": 61, "magnetic_order": "antiferromagnetic"}, "notes_on_the_results": {"notes": ["Within 1.5 eV of the Fermi level the density of states, per eV and atom and averaged over about 0.1 eV, is highest (1.79) at −0.80 eV. Within 1.5 eV of the Fermi level it is lowest (0.76) at the upper end of that range."]}, "run_times": {"this_property": ["Our DFT code, r²SCAN single point with density of states (12 atoms, 243 k-points, 1,734-point k-mesh for the density of states, spin-polarised): 2.9 min on 16 vCPUs (Intel Xeon)."]}}